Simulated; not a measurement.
{"formula": "Rb2NaBr3", "space_group": "C2/c", "property": "refractive index and optical absorption", "method": {"name": "r²SCAN+rVV10 by independent particles, moved to HSE06's gap, without excitons, local fields, phonons or spin–orbit coupling", "program": "dft", "known_error": "In our tests on 54 crystals with direct gaps over 1.2 eV, it missed the refractive index measured below the gap by 3% on average, while Abbe numbers were about a quarter too high, and absorption near the edge was often only half the measured."}, "notes": ["The onsets rest on HSE06's gap, which is too narrow in such halides, and leave out excitons, which lower a real edge and so take back part of that error. In our tests on five, that gap lay from 1.5 eV under the measured edge of absorption to 0.3 above it.", "The remaining notes are on the crystal's structure and ground state.", "The gap of a halide in r²SCAN+rVV10 is typically 25 to 35% too narrow, by our tests."], "caution": "Some of these results are doubtful; see the notes after them.", "values": {"refractive_index_at_long_wavelengths": 1.63, "electronic_permittivity": 2.65, "refractive_index_at_589_nm": 1.65, "birefringence_at_long_wavelengths": 0.005, "birefringence_at_589_nm": 0.005, "abbe_number": 37, "onset_of_direct_absorption_at_1_per_μm_eV": 5.35, "onset_above_band_gap_eV": 0.07, "onset_of_direct_absorption_at_10_per_μm_eV": 6.18, "direct_absorption_at_589_nm_per_μm": 0, "efficiency_of_an_ideal_solar_cell_0.5_μm_thick_by_direct_absorption_percent": 0.0}, "structure": {"cell": {"a": 14.74, "b": 6.669, "c": 9.065, "beta": 107.91}, "sites": [["Rb", "8f", 0.1725, 0.0002, 0.0863], ["Na", "4e", 0, 0.5216, 0.25], ["Br", "4e", 0, 0.9824, 0.25], ["Br", "8f", 0.1435, 0.4998, 0.5717]], "relaxed_in": "r²SCAN+rVV10", "starting_structure": "a calculated one from the Alexandria database"}, "ground_state": {"method": "r²SCAN+rVV10", "program": "dft", "energy_above_hull_meV_per_atom": 39, "magnetic_order": "none"}, "notes_on_the_results": {"notes": ["Every transition is moved up by 0.64 eV, which makes the least direct gap 5.28 eV, as in HSE06. That is also its band gap.", "The transition across r²SCAN+rVV10's least direct gap, at Γ, is allowed: its Kane energy 2|p|²/m is 1.63 eV, as a mean over polarisations. Another strong transition lies only 0.08 eV higher, and isn't counted.", "Some polarisation reaches 1 per μm at 5.30 eV, and at 5.39 eV all of them do, a spread of 0.09 eV. The first polarisation lies along c and the last perpendicular to the bc plane, 90° apart.", "Up to 12 eV, the mean ε₂, smoothed by 0.1 eV, has peaks of 3.7 at 7.7 eV, 3.8 at 8.3 eV and 4.0 at 10.7 eV.", "Spin–orbit coupling, which is left out, narrows the least direct gap by 0.15 eV, and may move the onsets by as much."]}, "run_times": {"this_property": ["HSE06 single point with band energies (12 atoms, 15 k-points, bands at 5 k-points): 18 s on 16 vCPUs (Intel Xeon).", "r²SCAN+rVV10 single point with independent-particle optics (12 atoms, 36 k-points, 121 bands, k·p interpolation between the k-points): 93 s on 4 vCPUs (Intel Xeon).", "r²SCAN+rVV10 single point with independent-particle optics (12 atoms, 36 k-points, 1 k-point for the optics, 39 empty bands): 56 s on 4 vCPUs (Intel Xeon).", "Together these used 15 vCPU-minutes."]}}